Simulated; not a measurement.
{"formula": "KScS2", "space_group": "P6_3/mmc", "property": "relaxed structure and formation energy", "method": {"name": "r²SCAN", "program": "dft", "known_error": "On compounds other than oxides and halides in our tests, it missed measured formation enthalpies by 0.06 eV per atom and volumes by 1.6% on average. Its competing phases and elements may have used any of our builds. Put on one zero, their energies agreed within 0.13 meV per atom in nine of ten, but about one magnetic run in fifty ended in another state."}, "notes": ["A learned potential took the relaxation's first steps, and DFT finished it. No distortion of lower symmetry was looked for, except any that an order of spins or orbitals brings, so the crystal may be unstable against one.", "The hull is built from a list of measured and predicted phases of these elements, in the same method. Most of those were relaxed by a learned potential and then loosely by DFT, which in a few left the potential's cell as it was.", "In our tests the cohesive energies of 22 transition metals missed by 0.4 eV per atom on average, and a compound carries its elements' errors in proportion.", "The formation energy is relative to bcc K, hcp Sc (ferromagnetic in r²SCAN, unlike the real metal; the moments lower that metal by about 40 meV per Sc atom) and orthorhombic S₈.", "The gap in r²SCAN is typically 20 to 30% too narrow, by our tests."], "structure": {"cell": {"a": 3.822, "c": 14.545}, "sites": [["K", "2c", "1/3", "2/3", 0.25], ["Sc", "2a", 0, 0, 0], ["S", "4f", "1/3", "2/3", 0.5964]], "relaxed_in": "r²SCAN", "before_relaxation": {"source": "a calculated one from the Alexandria database", "space_group": "P6_3/mmc", "cell": {"a": 3.836, "c": 14.62}, "sites": [["K", "2c", "1/3", "2/3", 0.25], ["Sc", "2a", 0, 0, 0], ["S", "4f", "1/3", "2/3", 0.5961]]}}, "values": {"formation_energy_eV_per_atom": -2.03, "energy_above_hull_meV_per_atom": 0, "cohesive_energy_eV_per_atom": 4.73, "band_gap_eV": 2.16, "gap_is_direct": false, "least_direct_gap_eV": 2.89, "density_g_per_cm3": 2.67, "volume_Å3_per_atom": 23.0, "magnetic_order": "none", "dimensions_of_bonding": 3, "is_polar": false, "nearest_neighbours_Å": {"Sc–S": 2.61, "K–S": 3.14}, "neighbours": {"K": "6 S at 3.14 Å [KS₆ trigonal prism]", "Sc": "6 S at 2.61 Å [ScS₆ octahedron, angles 86 to 94°]", "S": "3 Sc at 2.61 Å and 3 K at 3.14 Å"}, "shortest_distances_of_other_pairs_Å": {"K–K": 3.82, "Sc–Sc": 3.82}, "lowest_mixture_of_other_formulas": [{"formula": "KSc3S5", "space_group": "Pnma", "share_of_atoms": 0.562, "formation_energy_eV_per_atom": -2.144, "structure_is_by_analogy": true}, {"formula": "K3ScS3", "space_group": "C2/m", "share_of_atoms": 0.438, "formation_energy_eV_per_atom": -1.692, "structure_is_from": "Alexandria"}], "energy_above_that_mixture_meV_per_atom": -84}, "measured": ["Measured on KScS2 (R-3m): volume 22.76 Å³/atom (292 K, diffraction)."], "notes_on_the_results": {"notes": ["Through its 6 S, Sc shares edges with 6 Sc. That count leaves out K.", "Another structure of this formula, a measured one (COD 2020007) in space group R-3m, lies 3 meV per atom below the crystal, which counts as a tie, and has nearly the same volume.", "No moments survive from a start with parallel spins.", "The band gap is indirect, from Γ to M. The least direct gap lies at Γ."]}, "run_times": {"relaxation_and_ground_state": ["The learned potential PET-MAD, first guess at the structure, which DFT may not use (8 atoms): 11 s on 4 vCPUs (AMD EPYC).", "r²SCAN single point, 2 runs (8 atoms): 7 s (300 k-points) and 9 s (72 k-points, spin-polarised) on 4 vCPUs (Intel Xeon).", "r²SCAN relaxation (8 atoms, 72 k-points, 3 steps): 7 s on 4 vCPUs (Intel Xeon).", "r²SCAN single point with band energies, 3 runs (8 atoms, 72 k-points): from 5 s (bands at 10 k-points) to 13 s (bands at 56 k-points) on 4 vCPUs (Intel Xeon), summing to 26 s.", "Together these used 4.0 vCPU-minutes."]}}